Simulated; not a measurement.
{"formula": "MgPSeS2", "space_group": "C2/m", "property": "point defect", "of": {"defect": "O on S's site"}, "method": {"name": "HSE06 supercell at one k-point, with the atoms held where r²SCAN+rVV10 left them after a search in PBEsol, and corrected for its size", "program": "VASP 6.6.1, with our DFT code for the band gap and the permittivities, and pydefect 0.10.1 for the correction"}, "notes": ["Charges from +2 to −2 were calculated, in a supercell of 50 atoms whose images lie 10.6 Å apart. There, at one mean-value k-point, away from Γ, VASP relaxed 16 defect structures with PBEsol, and then, with r²SCAN+rVV10, the best at each charge that the defect held. A relaxation stops, often at its first step in the second functional, once it is predicted to gain under 4 meV more in the first or 8 meV in the second, and that gain is counted. One that runs out of steps may have up to 50 meV left. The size correction (after Kumagai and Oba) uses a static permittivity of 4.5 to 9.5 by axis.", "An electron that might trap itself beside it wasn't sought. Only the nearest neighbours are listed, so longer bonds may be left out.", "The remaining notes are on the crystal's structure and ground state.", "The gap in r²SCAN+rVV10 is typically 20 to 30% too narrow, by our tests."], "caution": "Some of these results are doubtful; see the notes after them.", "values": {"host_band_gap_eV": 3.45, "stable_charges": null, "transition_levels": [{"charges": "0/-1", "above_valence_band_eV": null, "below_conduction_band_eV": null}, {"charges": "-1/-2", "above_valence_band_eV": null, "below_conduction_band_eV": null}]}, "structure": {"cell": {"a": 6.222, "b": 10.607, "c": 6.987, "beta": 106.26}, "sites": [["Mg", "4g", 0, 0.1696, 0], ["P", "4i", 0.4397, 0, 0.836], ["Se", "4i", 0.2545, 0, 0.2606], ["S", "8j", 0.2409, 0.3385, 0.239]], "relaxed_in": "r²SCAN+rVV10", "starting_structure": "a calculated one from the Open Quantum Materials Database"}, "ground_state": {"method": "r²SCAN+rVV10", "program": "our DFT code", "energy_above_hull_meV_per_atom": 5, "magnetic_order": "none"}, "notes_on_the_results": {"notes": ["VASP then ran HSE06 on three of the defect's structures and on the perfect cell, with the atoms held. Those are the states that were stable in r²SCAN or might become so, and the hybrid hasn't tested any other charge. The valence-band top is the perfect cell's highest level, moved by r²SCAN's step from its k-point to the true top, and the gap of 3.4 eV is HSE06's by our DFT code.", "The study in r²SCAN has these doubts. At a charge of −1, but for the move of the conduction-band bottom to HSE06's, electrons are bound hardly more deeply than in the perfect crystal, if at all, and may lie on the host. So that charge isn't counted. Whether a charge more negative than 0 is stable isn't known, since that turns on an energy that this method can't give. The hybrid ran only on its structures, so a level beside a charge of −1 isn't settled here either.", "As the Fermi level rises through the gap, the defect's charge seems to go from 0 to −1, then −2. (0/−1) isn't settled, and came out 3.18 eV above the valence-band top and 0.27 eV below the conduction-band bottom. (−1/−2) isn't settled, and came out 3.27 eV above the valence-band top and 0.18 eV below the conduction-band bottom. No positive state was found to be stable in the gap.", "Counting from the valence-band top, the study from r²SCAN+rVV10's energies, in the same gap, has (0/−1) at 3.05 eV; (−1/−2) at 3.19 eV. Not all of that study's levels are settled.", "At a charge of 0, it has 1 P at 1.58 Å, where S had 1 P at 2.03 Å, and lies 0.7 Å off the site. At a charge of −1, with one unpaired electron and 88% of the atoms' spin on one P, one Se and two S, it has 1 P at 1.58 Å, where S had 1 P at 2.03 Å, and lies 0.7 Å off the site. At a charge of −2, it has 1 P at 1.69 Å and 2 Mg at 2.02 Å, where S had 1 P at 2.03 Å, and lies 0.8 Å off the site.", "That near the conduction-band bottom, and at so high a charge, (−1/−2) may not lie in the gap at all, given the error of the correction for the cell's size.", "HSE06 often makes so wide a gap too narrow, by a few tenths of an eV or, in the widest, by over 2 eV, so levels may lie further from one edge or both than is given, and one just inside the true gap may be missed."], "on_the_method": {"known_error": "This sort of defect wasn't checked systematically, but donors' levels deeper than 0.1 eV were 0.3 eV from measured ones on average, and anion vacancies' 0.5 eV."}}, "run_times": {"this_property": ["Our DFT code, r²SCAN single point, 2 runs (10 atoms): 9 s (45 k-points) and 19 s (180 k-points) on 4 vCPUs (AMD EPYC).", "Our DFT code, r²SCAN single point with band energies (10 atoms, 45 k-points, bands at 99 k-points): 7 s on 16 vCPUs (AMD EPYC).", "Our DFT code, r²SCAN single point with band energies, 2 runs (10 atoms, 45 k-points): 10 s (bands at 11 k-points) and 13 s (bands at 33 k-points) on 4 vCPUs (AMD EPYC).", "Our DFT code, HSE06 single point with band energies (10 atoms, 45 k-points, bands at 3 k-points): 38 s on 16 vCPUs (AMD EPYC).", "Our DFT code, r²SCAN single point with band energies (10 atoms, 100 k-points, bands at 4 k-points): 13 s on 4 vCPUs (Intel Xeon).", "Our DFT code, r²SCAN DFPT Γ-point phonons, permittivity and Born charges with their ground state (10 atoms, 84 k-points, further k-points of its own for the field's response): 57 s on 16 vCPUs (Intel Xeon).", "pydefect, finite-size charge corrections, 18 runs: 2 to 3 s each on 4 vCPUs (AMD EPYC), summing to 43 s.", "Its runs, timed or not, include those on the perfect crystal, and the semilocal search for the defect's structures."]}}